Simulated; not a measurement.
{"formula": "ZnV2O6", "space_group": "Pbcn", "property": "shifts of the vibrations at Γ with pressure", "method": {"name": "harmonic modes at Γ, from force constants by perturbation theory in r²SCAN, in cells with 2% less and more volume, with the shape and atoms relaxed", "program": "The DFT code, with our own scripts for the modes and their slopes", "known_error": "In our tests on 14 insulators without moments, half of 62 measured slopes, all under 10 cm⁻¹ per GPa, were met within 0.4, and nine in ten within 1.1."}, "notes": ["A Grüneisen parameter is −d ln ν/d ln V, and a slope is that times the frequency over the bulk modulus, both at zero pressure and 0 K.", "In our tests, two codes' Grüneisen parameters differed by up to 0.15 for lines above 170 cm⁻¹, and mostly by up to 0.4 for those from 90 to 150, and none under 90 was compared. For a line near 90 cm⁻¹ that pressure softens fast, they were −5.9 and −4.4.", "Polar modes are taken at their transverse frequencies.", "The remaining notes are on the crystal's structure and ground state.", "In our tests on thirteen oxides of pentavalent V, the gap in r²SCAN was from 13% narrower than the measured one to 30% wider, and more often wider."], "caution": "The crystal's structure or ground state is in some doubt; see the notes after the results.", "values": {"highest_mode_slope_cm-1_per_GPa": 3.2, "highest_mode_gruneisen_parameter": 0.54, "least_gruneisen_parameter_of_modes_from_50_cm-1": 0.16, "modes": [{"frequency_cm-1": 68, "symmetry": "Au", "allowed_in": "neither Raman nor infrared", "gruneisen_parameter": 6.8, "slope_cm-1_per_GPa": 2.9, "kinetic_energy_and_motion": "Zn 46%, O 27%, V 26%"}, {"frequency_cm-1": 68, "symmetry": "B3g", "allowed_in": "Raman", "gruneisen_parameter": 5.7, "slope_cm-1_per_GPa": 2.5, "kinetic_energy_and_motion": "V 53%, O 41%"}, {"frequency_cm-1": 88, "symmetry": "Ag", "allowed_in": "Raman", "gruneisen_parameter": 2.0, "slope_cm-1_per_GPa": 1.1, "kinetic_energy_and_motion": "V 50%, O 36%"}, {"frequency_cm-1": 113, "symmetry": "B3u", "allowed_in": "infrared", "gruneisen_parameter": 2.2, "slope_cm-1_per_GPa": 1.5, "kinetic_energy_and_motion": "Zn 61%, V 22%, O 18%"}, {"frequency_cm-1": 115, "symmetry": "B2u", "allowed_in": "infrared", "gruneisen_parameter": 4.8, "slope_cm-1_per_GPa": 3.5, "kinetic_energy_and_motion": "Zn 54%, V 34%"}, {"frequency_cm-1": 116, "symmetry": "B1g", "allowed_in": "Raman", "gruneisen_parameter": 6.7, "slope_cm-1_per_GPa": 4.8, "kinetic_energy_and_motion": "Zn 36%, V 34%, O 29%"}, {"frequency_cm-1": 119, "symmetry": "B3g", "allowed_in": "Raman", "gruneisen_parameter": 3.9, "slope_cm-1_per_GPa": 2.9, "kinetic_energy_and_motion": "Zn 61%, V 32%"}, {"frequency_cm-1": 119, "symmetry": "B2g", "allowed_in": "Raman", "gruneisen_parameter": 3.3, "slope_cm-1_per_GPa": 2.5, "kinetic_energy_and_motion": "Zn 73%, V 19%"}, {"frequency_cm-1": 140, "symmetry": "Ag", "allowed_in": "Raman", "gruneisen_parameter": 2.9, "slope_cm-1_per_GPa": 2.5, "kinetic_energy_and_motion": "Zn 74%, O 18%"}, {"frequency_cm-1": 151, "symmetry": "B1g", "allowed_in": "Raman", "gruneisen_parameter": 2.5, "slope_cm-1_per_GPa": 2.4, "kinetic_energy_and_motion": "Zn 62%, V 27%"}, {"frequency_cm-1": 159, "symmetry": "B3u", "allowed_in": "infrared", "gruneisen_parameter": 2.2, "slope_cm-1_per_GPa": 2.1, "kinetic_energy_and_motion": "Zn 57%, O 37%"}, {"frequency_cm-1": 160, "symmetry": "Au", "allowed_in": "neither Raman nor infrared", "gruneisen_parameter": 4.8, "slope_cm-1_per_GPa": 4.8, "kinetic_energy_and_motion": "Zn 48%, V 27%, O 25%"}, {"frequency_cm-1": 163, "symmetry": "B3g", "allowed_in": "Raman", "gruneisen_parameter": 1.0, "slope_cm-1_per_GPa": 1.1, "kinetic_energy_and_motion": "Zn 72%, O 21%"}, {"frequency_cm-1": 164, "symmetry": "B2g", "allowed_in": "Raman", "gruneisen_parameter": 1.2, "slope_cm-1_per_GPa": 1.3, "kinetic_energy_and_motion": "V 51%, O 48%"}, {"frequency_cm-1": 166, "symmetry": "B1g", "allowed_in": "Raman", "gruneisen_parameter": 1.1, "slope_cm-1_per_GPa": 1.1, "kinetic_energy_and_motion": "Zn 70%, O 25%"}, {"frequency_cm-1": 169, "symmetry": "B1u", "allowed_in": "infrared", "gruneisen_parameter": 0.6, "slope_cm-1_per_GPa": 0.6, "kinetic_energy_and_motion": "Zn 62%, O 22%, V 15%"}, {"frequency_cm-1": 178, "symmetry": "B1u", "allowed_in": "infrared", "gruneisen_parameter": 1.73, "slope_cm-1_per_GPa": 1.9, "kinetic_energy_and_motion": "Zn 66%, O 22%"}, {"frequency_cm-1": 188, "symmetry": "B2u", "allowed_in": "infrared", "gruneisen_parameter": 2.62, "slope_cm-1_per_GPa": 3.1, "kinetic_energy_and_motion": "V 56%, O 39%"}, {"frequency_cm-1": 198, "symmetry": "B3g", "allowed_in": "Raman", "gruneisen_parameter": 1.49, "slope_cm-1_per_GPa": 1.9, "kinetic_energy_and_motion": "V 42%, O 29%, Zn 28%"}, {"frequency_cm-1": 198, "symmetry": "B1u", "allowed_in": "infrared", "gruneisen_parameter": 3.11, "slope_cm-1_per_GPa": 3.9, "kinetic_energy_and_motion": "O 69%, V 21%"}, {"frequency_cm-1": 211, "symmetry": "B3u", "allowed_in": "infrared", "gruneisen_parameter": 1.65, "slope_cm-1_per_GPa": 2.2, "kinetic_energy_and_motion": "O 81%"}, {"frequency_cm-1": 213, "symmetry": "B2g", "allowed_in": "Raman", "gruneisen_parameter": 1.89, "slope_cm-1_per_GPa": 2.5, "kinetic_energy_and_motion": "O 43%, V 39%, Zn 18%"}, {"frequency_cm-1": 221, "symmetry": "B3u", "allowed_in": "infrared", "gruneisen_parameter": 2.38, "slope_cm-1_per_GPa": 3.3, "kinetic_energy_and_motion": "V 40%, Zn 33%, O 27%"}, {"frequency_cm-1": 221, "symmetry": "Ag", "allowed_in": "Raman", "gruneisen_parameter": 2.69, "slope_cm-1_per_GPa": 3.8, "kinetic_energy_and_motion": "O 76%, V 19%"}, {"frequency_cm-1": 226, "symmetry": "B1g", "allowed_in": "Raman", "gruneisen_parameter": 1.13, "slope_cm-1_per_GPa": 1.6, "kinetic_energy_and_motion": "O 51%, V 43%"}, {"frequency_cm-1": 231, "symmetry": "B2u", "allowed_in": "infrared", "gruneisen_parameter": 1.81, "slope_cm-1_per_GPa": 2.6, "kinetic_energy_and_motion": "O 80%"}, {"frequency_cm-1": 239, "symmetry": "B1u", "allowed_in": "infrared", "gruneisen_parameter": 0.63, "slope_cm-1_per_GPa": 0.9, "kinetic_energy_and_motion": "O 51%, V 47%"}, {"frequency_cm-1": 240, "symmetry": "B3g", "allowed_in": "Raman", "gruneisen_parameter": 1.01, "slope_cm-1_per_GPa": 1.5, "kinetic_energy_and_motion": "O 80%"}, {"frequency_cm-1": 240, "symmetry": "Au", "allowed_in": "neither Raman nor infrared", "gruneisen_parameter": 1.07, "slope_cm-1_per_GPa": 1.6, "kinetic_energy_and_motion": "V 53%, O 47%"}, {"frequency_cm-1": 247, "symmetry": "Ag", "allowed_in": "Raman", "gruneisen_parameter": 1.06, "slope_cm-1_per_GPa": 1.6, "kinetic_energy_and_motion": "V 52%, O 46%"}, {"frequency_cm-1": 254, "symmetry": "B2g", "allowed_in": "Raman", "gruneisen_parameter": 3.16, "slope_cm-1_per_GPa": 5.0, "kinetic_energy_and_motion": "O 58%, V 37%"}, {"frequency_cm-1": 274, "symmetry": "Au", "allowed_in": "neither Raman nor infrared", "gruneisen_parameter": 1.31, "slope_cm-1_per_GPa": 2.3, "kinetic_energy_and_motion": "V 55%, O 41%"}, {"frequency_cm-1": 275, "symmetry": "B2u", "allowed_in": "infrared", "gruneisen_parameter": 1.3, "slope_cm-1_per_GPa": 2.2, "kinetic_energy_and_motion": "O 54%, V 44%"}, {"frequency_cm-1": 279, "symmetry": "Ag", "allowed_in": "Raman", "gruneisen_parameter": 0.42, "slope_cm-1_per_GPa": 0.8, "kinetic_energy_and_motion": "O 80%, V 17%"}, {"frequency_cm-1": 283, "symmetry": "B1u", "allowed_in": "infrared", "gruneisen_parameter": 0.57, "slope_cm-1_per_GPa": 1.0, "kinetic_energy_and_motion": "O 72%, V 21%"}, {"frequency_cm-1": 286, "symmetry": "B1g", "allowed_in": "Raman", "gruneisen_parameter": 1.18, "slope_cm-1_per_GPa": 2.1, "kinetic_energy_and_motion": "V 43%, O 43%"}, {"frequency_cm-1": 293, "symmetry": "B2g", "allowed_in": "Raman", "gruneisen_parameter": 1.0, "slope_cm-1_per_GPa": 1.8, "kinetic_energy_and_motion": "O 83%, V 17%"}, {"frequency_cm-1": 297, "symmetry": "B1u", "allowed_in": "infrared", "gruneisen_parameter": 0.16, "slope_cm-1_per_GPa": 0.3, "kinetic_energy_and_motion": "O 73%, V 26%"}, {"frequency_cm-1": 298, "symmetry": "B3g", "allowed_in": "Raman", "gruneisen_parameter": 1.81, "slope_cm-1_per_GPa": 3.4, "kinetic_energy_and_motion": "O 51%, V 33%, Zn 17%"}, {"frequency_cm-1": 298, "symmetry": "B2u", "allowed_in": "infrared", "gruneisen_parameter": 0.3, "slope_cm-1_per_GPa": 0.6, "kinetic_energy_and_motion": "O 91%"}, {"frequency_cm-1": 308, "symmetry": "B3g", "allowed_in": "Raman", "gruneisen_parameter": 0.52, "slope_cm-1_per_GPa": 1.0, "kinetic_energy_and_motion": "O 92%"}, {"frequency_cm-1": 309, "symmetry": "B1g", "allowed_in": "Raman", "gruneisen_parameter": 1.0, "slope_cm-1_per_GPa": 1.9, "kinetic_energy_and_motion": "O 86%"}, {"frequency_cm-1": 309, "symmetry": "B3u", "allowed_in": "infrared", "gruneisen_parameter": 0.79, "slope_cm-1_per_GPa": 1.5, "kinetic_energy_and_motion": "O 51%, V 43%"}, {"frequency_cm-1": 322, "symmetry": "Ag", "allowed_in": "Raman", "gruneisen_parameter": 1.46, "slope_cm-1_per_GPa": 3.0, "kinetic_energy_and_motion": "O 54%, V 46%"}, {"frequency_cm-1": 325, "symmetry": "Au", "allowed_in": "neither Raman nor infrared", "gruneisen_parameter": 0.61, "slope_cm-1_per_GPa": 1.2, "kinetic_energy_and_motion": "O 96%"}, {"frequency_cm-1": 327, "symmetry": "Ag", "allowed_in": "Raman", "gruneisen_parameter": 0.62, "slope_cm-1_per_GPa": 1.3, "kinetic_energy_and_motion": "O 74%, V 25%"}, {"frequency_cm-1": 327, "symmetry": "B3u", "allowed_in": "infrared", "gruneisen_parameter": 0.23, "slope_cm-1_per_GPa": 0.5, "kinetic_energy_and_motion": "O 65%, V 29%"}, {"frequency_cm-1": 331, "symmetry": "B1u", "allowed_in": "infrared", "gruneisen_parameter": 0.49, "slope_cm-1_per_GPa": 1.0, "kinetic_energy_and_motion": "O 82%"}, {"frequency_cm-1": 335, "symmetry": "Au", "allowed_in": "neither Raman nor infrared", "gruneisen_parameter": 0.59, "slope_cm-1_per_GPa": 1.2, "kinetic_energy_and_motion": "O 81%, V 19%"}, {"frequency_cm-1": 338, "symmetry": "B2g", "allowed_in": "Raman", "gruneisen_parameter": 0.78, "slope_cm-1_per_GPa": 1.7, "kinetic_energy_and_motion": "O 66%, V 34%"}, {"frequency_cm-1": 343, "symmetry": "B3u", "allowed_in": "infrared", "gruneisen_parameter": 0.98, "slope_cm-1_per_GPa": 2.1, "kinetic_energy_and_motion": "O 79%, V 16%"}, {"frequency_cm-1": 344, "symmetry": "B2g", "allowed_in": "Raman", "gruneisen_parameter": 0.31, "slope_cm-1_per_GPa": 0.7, "kinetic_energy_and_motion": "O 81%, V 19%"}, {"frequency_cm-1": 348, "symmetry": "B1g", "allowed_in": "Raman", "gruneisen_parameter": 0.36, "slope_cm-1_per_GPa": 0.8, "kinetic_energy_and_motion": "O 72%, V 24%"}, {"frequency_cm-1": 355, "symmetry": "B1u", "allowed_in": "infrared", "gruneisen_parameter": 0.89, "slope_cm-1_per_GPa": 2.0, "kinetic_energy_and_motion": "O 58%, V 33%"}, {"frequency_cm-1": 360, "symmetry": "Ag", "allowed_in": "Raman", "gruneisen_parameter": 0.37, "slope_cm-1_per_GPa": 0.8, "kinetic_energy_and_motion": "O 95%"}, {"frequency_cm-1": 375, "symmetry": "Au", "allowed_in": "neither Raman nor infrared", "gruneisen_parameter": 0.25, "slope_cm-1_per_GPa": 0.6, "kinetic_energy_and_motion": "O 66%, V 34%"}, {"frequency_cm-1": 380, "symmetry": "B1g", "allowed_in": "Raman", "gruneisen_parameter": 0.39, "slope_cm-1_per_GPa": 0.9, "kinetic_energy_and_motion": "O 64%, V 32%"}, {"frequency_cm-1": 393, "symmetry": "B3g", "allowed_in": "Raman", "gruneisen_parameter": 1.41, "slope_cm-1_per_GPa": 3.5, "kinetic_energy_and_motion": "O 83%"}, {"frequency_cm-1": 396, "symmetry": "Au", "allowed_in": "neither Raman nor infrared", "gruneisen_parameter": 1.55, "slope_cm-1_per_GPa": 3.9, "kinetic_energy_and_motion": "O 84%, V 16%"}, {"frequency_cm-1": 397, "symmetry": "B1g", "allowed_in": "Raman", "gruneisen_parameter": 1.56, "slope_cm-1_per_GPa": 3.9, "kinetic_energy_and_motion": "O 88%"}, {"frequency_cm-1": 403, "symmetry": "B3g", "allowed_in": "Raman", "gruneisen_parameter": 0.76, "slope_cm-1_per_GPa": 1.9, "kinetic_energy_and_motion": "O 87%"}, {"frequency_cm-1": 404, "symmetry": "B2u", "allowed_in": "infrared", "gruneisen_parameter": 0.96, "slope_cm-1_per_GPa": 2.4, "kinetic_energy_and_motion": "O 81%, V 18%"}, {"frequency_cm-1": 418, "symmetry": "Ag", "allowed_in": "Raman", "gruneisen_parameter": 1.01, "slope_cm-1_per_GPa": 2.7, "kinetic_energy_and_motion": "O 87%"}, {"frequency_cm-1": 418, "symmetry": "B2u", "allowed_in": "infrared", "gruneisen_parameter": 1.0, "slope_cm-1_per_GPa": 2.6, "kinetic_energy_and_motion": "O 94%"}, {"frequency_cm-1": 422, "symmetry": "B3u", "allowed_in": "infrared", "gruneisen_parameter": 0.18, "slope_cm-1_per_GPa": 0.5, "kinetic_energy_and_motion": "O 93%"}, {"frequency_cm-1": 422, "symmetry": "B1u", "allowed_in": "infrared", "gruneisen_parameter": 0.97, "slope_cm-1_per_GPa": 2.6, "kinetic_energy_and_motion": "O 89%"}, {"frequency_cm-1": 428, "symmetry": "B2g", "allowed_in": "Raman", "gruneisen_parameter": 0.4, "slope_cm-1_per_GPa": 1.1, "kinetic_energy_and_motion": "O 94%"}, {"frequency_cm-1": 454, "symmetry": "B1g", "allowed_in": "Raman", "gruneisen_parameter": 1.03, "slope_cm-1_per_GPa": 2.9, "kinetic_energy_and_motion": "O 98%"}, {"frequency_cm-1": 456, "symmetry": "Au", "allowed_in": "neither Raman nor infrared", "gruneisen_parameter": 1.11, "slope_cm-1_per_GPa": 3.2, "kinetic_energy_and_motion": "O 97%"}, {"frequency_cm-1": 462, "symmetry": "B3g", "allowed_in": "Raman", "gruneisen_parameter": 0.64, "slope_cm-1_per_GPa": 1.9, "kinetic_energy_and_motion": "O 86%"}, {"frequency_cm-1": 466, "symmetry": "B2u", "allowed_in": "infrared", "gruneisen_parameter": 0.76, "slope_cm-1_per_GPa": 2.2, "kinetic_energy_and_motion": "O 98%"}, {"frequency_cm-1": 467, "symmetry": "B3u", "allowed_in": "infrared", "gruneisen_parameter": 1.55, "slope_cm-1_per_GPa": 4.6, "kinetic_energy_and_motion": "O 88%"}, {"frequency_cm-1": 474, "symmetry": "B2g", "allowed_in": "Raman", "gruneisen_parameter": 1.47, "slope_cm-1_per_GPa": 4.4, "kinetic_energy_and_motion": "O 92%"}, {"frequency_cm-1": 478, "symmetry": "Ag", "allowed_in": "Raman", "gruneisen_parameter": 1.69, "slope_cm-1_per_GPa": 5.1, "kinetic_energy_and_motion": "O 95%"}, {"frequency_cm-1": 490, "symmetry": "B2g", "allowed_in": "Raman", "gruneisen_parameter": 0.96, "slope_cm-1_per_GPa": 3.0, "kinetic_energy_and_motion": "O 87%"}, {"frequency_cm-1": 492, "symmetry": "B3g", "allowed_in": "Raman", "gruneisen_parameter": 1.01, "slope_cm-1_per_GPa": 3.1, "kinetic_energy_and_motion": "O 65%, V 35%"}, {"frequency_cm-1": 493, "symmetry": "B3u", "allowed_in": "infrared", "gruneisen_parameter": 1.18, "slope_cm-1_per_GPa": 3.7, "kinetic_energy_and_motion": "O 91%"}, {"frequency_cm-1": 497, "symmetry": "B1u", "allowed_in": "infrared", "gruneisen_parameter": 1.65, "slope_cm-1_per_GPa": 5.2, "kinetic_energy_and_motion": "O 93%"}, {"frequency_cm-1": 498, "symmetry": "B2u", "allowed_in": "infrared", "gruneisen_parameter": 1.02, "slope_cm-1_per_GPa": 3.2, "kinetic_energy_and_motion": "O 60%, V 40%"}, {"frequency_cm-1": 503, "symmetry": "B1g", "allowed_in": "Raman", "gruneisen_parameter": 1.6, "slope_cm-1_per_GPa": 5.1, "kinetic_energy_and_motion": "O 83%, V 16%"}, {"frequency_cm-1": 537, "symmetry": "Au", "allowed_in": "neither Raman nor infrared", "gruneisen_parameter": 1.51, "slope_cm-1_per_GPa": 5.1, "kinetic_energy_and_motion": "O 90%"}, {"frequency_cm-1": 589, "symmetry": "B1u", "allowed_in": "infrared", "gruneisen_parameter": 0.28, "slope_cm-1_per_GPa": 1.1, "kinetic_energy_and_motion": "O 90%; stretches V–O"}, {"frequency_cm-1": 595, "symmetry": "Ag", "allowed_in": "Raman", "gruneisen_parameter": 0.27, "slope_cm-1_per_GPa": 1.0, "kinetic_energy_and_motion": "O 90%; stretches V–O"}, {"frequency_cm-1": 605, "symmetry": "Au", "allowed_in": "neither Raman nor infrared", "gruneisen_parameter": 0.65, "slope_cm-1_per_GPa": 2.5, "kinetic_energy_and_motion": "O 80%, V 20%; stretches V–O"}, {"frequency_cm-1": 606, "symmetry": "B1g", "allowed_in": "Raman", "gruneisen_parameter": 0.65, "slope_cm-1_per_GPa": 2.5, "kinetic_energy_and_motion": "O 79%, V 21%; stretches V–O"}, {"frequency_cm-1": 635, "symmetry": "B3g", "allowed_in": "Raman", "gruneisen_parameter": 1.08, "slope_cm-1_per_GPa": 4.3, "kinetic_energy_and_motion": "O 96%; stretches V–O"}, {"frequency_cm-1": 645, "symmetry": "B3u", "allowed_in": "infrared", "gruneisen_parameter": 0.35, "slope_cm-1_per_GPa": 1.4, "kinetic_energy_and_motion": "O 74%, V 26%; stretches V–O"}, {"frequency_cm-1": 650, "symmetry": "B2u", "allowed_in": "infrared", "gruneisen_parameter": 1.15, "slope_cm-1_per_GPa": 4.7, "kinetic_energy_and_motion": "O 97%; stretches V–O"}, {"frequency_cm-1": 691, "symmetry": "B1u", "allowed_in": "infrared", "gruneisen_parameter": 0.45, "slope_cm-1_per_GPa": 2.0, "kinetic_energy_and_motion": "O 71%, V 29%; stretches V–O"}, {"frequency_cm-1": 704, "symmetry": "B2g", "allowed_in": "Raman", "gruneisen_parameter": 0.56, "slope_cm-1_per_GPa": 2.5, "kinetic_energy_and_motion": "O 80%, V 20%; stretches V–O"}, {"frequency_cm-1": 720, "symmetry": "Au", "allowed_in": "neither Raman nor infrared", "gruneisen_parameter": 0.78, "slope_cm-1_per_GPa": 3.5, "kinetic_energy_and_motion": "O 76%, V 24%; stretches V–O"}, {"frequency_cm-1": 727, "symmetry": "Ag", "allowed_in": "Raman", "gruneisen_parameter": 0.51, "slope_cm-1_per_GPa": 2.3, "kinetic_energy_and_motion": "O 72%, V 28%; stretches V–O"}, {"frequency_cm-1": 742, "symmetry": "B1g", "allowed_in": "Raman", "gruneisen_parameter": 0.65, "slope_cm-1_per_GPa": 3.1, "kinetic_energy_and_motion": "O 82%, V 18%; stretches V–O"}, {"frequency_cm-1": 745, "symmetry": "B3u", "allowed_in": "infrared", "gruneisen_parameter": 0.62, "slope_cm-1_per_GPa": 2.9, "kinetic_energy_and_motion": "O 72%, V 26%; stretches V–O"}, {"frequency_cm-1": 767, "symmetry": "B2u", "allowed_in": "infrared", "gruneisen_parameter": 0.47, "slope_cm-1_per_GPa": 2.2, "kinetic_energy_and_motion": "O 68%, V 32%; stretches V–O"}, {"frequency_cm-1": 777, "symmetry": "B3g", "allowed_in": "Raman", "gruneisen_parameter": 0.36, "slope_cm-1_per_GPa": 1.8, "kinetic_energy_and_motion": "O 77%, V 23%; stretches V–O"}, {"frequency_cm-1": 830, "symmetry": "B2u", "allowed_in": "infrared", "gruneisen_parameter": 0.52, "slope_cm-1_per_GPa": 2.7, "kinetic_energy_and_motion": "O 90%; stretches V–O"}, {"frequency_cm-1": 832, "symmetry": "Au", "allowed_in": "neither Raman nor infrared", "gruneisen_parameter": 0.51, "slope_cm-1_per_GPa": 2.7, "kinetic_energy_and_motion": "O 91%; stretches V–O"}, {"frequency_cm-1": 847, "symmetry": "B1g", "allowed_in": "Raman", "gruneisen_parameter": 0.58, "slope_cm-1_per_GPa": 3.1, "kinetic_energy_and_motion": "O 88%; stretches V–O"}, {"frequency_cm-1": 851, "symmetry": "B3g", "allowed_in": "Raman", "gruneisen_parameter": 0.63, "slope_cm-1_per_GPa": 3.4, "kinetic_energy_and_motion": "O 85%, V 15%; stretches V–O"}, {"frequency_cm-1": 868, "symmetry": "B3u", "allowed_in": "infrared", "gruneisen_parameter": 0.5, "slope_cm-1_per_GPa": 2.7, "kinetic_energy_and_motion": "O 88%; stretches V–O"}, {"frequency_cm-1": 868, "symmetry": "B2g", "allowed_in": "Raman", "gruneisen_parameter": 0.48, "slope_cm-1_per_GPa": 2.6, "kinetic_energy_and_motion": "O 85%; stretches V–O"}, {"frequency_cm-1": 903, "symmetry": "B1u", "allowed_in": "infrared", "gruneisen_parameter": 0.45, "slope_cm-1_per_GPa": 2.6, "kinetic_energy_and_motion": "O 75%, V 25%; stretches V–O"}, {"frequency_cm-1": 927, "symmetry": "Ag", "allowed_in": "Raman", "gruneisen_parameter": 0.55, "slope_cm-1_per_GPa": 3.2, "kinetic_energy_and_motion": "O 78%, V 22%; stretches V–O"}, {"frequency_cm-1": 930, "symmetry": "B2g", "allowed_in": "Raman", "gruneisen_parameter": 0.54, "slope_cm-1_per_GPa": 3.2, "kinetic_energy_and_motion": "O 75%, V 25%; stretches V–O"}], "bulk_modulus_GPa": 159, "percent_change_of_axes_for_1_percent_of_volume": {"a": 0.31, "b": 0.48, "c": 0.22}}, "measured": ["Measured on ZnV2O6 (monoclinic ambient phase, C2/m): bulk modulus 129 GPa (300 K, high-pressure synchrotron powder XRD)."], "structure": {"cell": {"a": 13.515, "b": 5.589, "c": 4.778}, "sites": [["Zn", "4c", 0, 0.188, 0.25], ["V", "8d", 0.1627, 0.3158, 0.7464], ["O", "8d", 0.0837, 0.1247, 0.5988], ["O", "8d", 0.0984, 0.3997, 0.0516], ["O", "8d", 0.2467, 0.3644, 0.4046]], "relaxed_in": "r²SCAN", "starting_structure": "a calculated one from the Materials Cloud three-dimensional crystals database, as copied in the data set Massive Atomic Diversity"}, "ground_state": {"method": "r²SCAN", "program": "dft", "energy_above_hull_meV_per_atom": 11, "magnetic_order": "none"}, "notes_on_the_results": {"notes": ["A separate calculation of its harmonic spectrum, by frozen waves, found no imaginary mode at its own wavevectors.", "The remaining notes are on the crystal's structure and ground state.", "Another structure of this formula, one from the Materials Project in space group C2/m, lies 6 meV per atom below the crystal."]}, "run_times": {"this_property": ["r²SCAN relaxation in a fixed cell, 8 runs (36 atoms, 100 k-points): from 12 s (1 step) to 49 s (7 steps) on 16 vCPUs (AMD EPYC), summing to 3.9 min.", "r²SCAN DFPT Γ-point phonons with their ground state, 3 runs (36 atoms, 40 k-points): 77 s to 3.2 min each on 16 vCPUs, summing to 7.1 min.", "Together these used 2.9 vCPU-hours."]}}